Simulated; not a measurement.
{"material": "amorphous Si₇₂Ge₂₈ oxide", "family": "silicate glasses and oxynitrides", "design": {"base": "Si", "second": "Ge", "second_percent": 28, "third": null, "third_percent": 0, "fourth": null, "fourth_percent": 0, "nitrogen": 0}, "nominal_atomic_percent": {"Ge": 9.33, "O": 66.67, "Si": 24.0}, "method": "One cell of this glass, which learned potentials quenched from the melt and DFT then relaxed. One cell's values scatter about the glass's. Springs kept the hot anions from pairing. So fast a quench leaves more disorder than a real glass has, and the composition may really crystallise or unmix. VASP then calculated the cells in r²SCAN+rVV10 at one k-point, without spin. A cell counts as relaxed if no force is over 0.15 eV/Å. A learned potential proposes how the ions follow a strain or a field, and directions in which it slides are pinned. That can leave one cell's modulus a fifth too high. The moduli are Voigt's averages, an upper bound. Neighbours are counted within 1.32 times the cation's usual distance to its three nearest anions, and their means are over the cations. The mean bond length averages each kind of bond's median. The formation energy is from the elements' crystals and molecules, whose runs had their own cutoff and k-meshes, with no correction. The electrons' responses are plain r²SCAN's. The spectrum is of independent electrons on a finer mesh, with the empty bands raised by HSE06's shift. Tauc's line is fitted where α is 30,000 to 100,000 per cm, and no gap is given where it ends well below the cells' lowest transitions. The index is at 633 nm, from ε∞ in a finite field, with that spectrum's dispersion.", "check_against_measurements": {"summary": "Against measurements on dense films and bulk glasses of oxides and oxynitrides, this method's mean error, and its root-mean-square error in a change, were: density 1% low and 5% (45 cases); Young's modulus 18% low and 21% (29 cases); index 1% high and 3% (34 cases); dielectric constant κ 3% low and 37% (76 cases); Tauc gap 13% low and 23% (31 cases, and 1 with no value). Over amorphous materials of all sorts, they were 1% high and 2% for 50 bond lengths, and 1% high and 13% for 53 coordination numbers. No formation energy or thermal conductivity was compared.", "properties": {"density": {"bar": "met", "least_change_taken_as_resolved": "12%"}, "Young's modulus": {"bar": "missed, with an error in a change of 21% (23% among films), against a bar of 11% and 64% for predicting no change", "least_change_taken_as_resolved": "26%"}, "refractive index": {"bar": "missed, with an error in a change of 4.1% among films, against a bar of 3.5% and 19% for predicting no change", "least_change_taken_as_resolved": "7%"}, "dielectric constant κ": {"bar": "missed, with an error in a change of 37% (45% among films), against a bar of 15% and 90% for predicting no change", "least_change_taken_as_resolved": "57%"}, "Tauc gap": {"bar": "missed, with an error in a change of 23%, against a bar of 9% and 39% for predicting no change", "least_change_taken_as_resolved": "26%"}, "mean bond length": {"bar": "missed, with an error in a change of 2.7% among films, against a bar of 2% and 22% for predicting no change", "least_change_taken_as_resolved": "4%"}, "mean coordination number": {"bar": "missed, with an error in a change of 13% (15% among films), against a bar of 10% and 69% for predicting no change", "least_change_taken_as_resolved": "17%"}}}, "atoms_in_the_cell": {"Ge": 10, "O": 68, "Si": 24}, "density_g_per_cm3": 2.815, "youngs_modulus_gpa": 58.112, "mean_coordination": 4.0, "mean_bond_length_angstrom": 1.658, "formation_energy_ev_per_atom": -2.607, "bulk_modulus_gpa": 40.019, "shear_modulus_gpa": 23.097, "failures": [], "structure_from_the_learned_potential": {"cubic_cell_side_angstrom": 11.431, "positions_angstrom": {"Ge": [[2.586, 3.168, 7.303], [10.885, 4.625, 2.685], [9.778, 9.617, 3.299], [0.527, 7.926, 1.992], [5.255, 3.909, 5.717], [2.368, 5.574, 9.17], [5.121, 7.541, 8.892], [10.339, 2.638, 10.385], [6.458, 0.754, 5.884], [0.373, 3.106, 5.189]], "O": [[3.616, 6.737, 8.978], [6.701, 1.707, 0.344], [6.17, 6.939, 10.142], [0.455, 5.202, 1.374], [3.171, 1.568, 6.95], [1.911, 5.68, 10.834], [1.844, 3.146, 0.209], [3.869, 4.236, 6.735], [2.904, 4.099, 2.294], [2.572, 5.683, 4.515], [10.55, 1.879, 5.024], [6.604, 7.574, 4.931], [2.443, 8.342, 4.484], [9.196, 9.921, 1.675], [11.211, 4.139, 10.418], [9.579, 10.882, 4.444], [8.097, 8.88, 8.454], [4.315, 9.263, 0.192], [8.767, 3.019, 11.048], [9.55, 9.535, 10.555], [1.898, 10.919, 3.846], [2.214, 1.562, 2.303], [10.537, 0.073, 6.871], [0.619, 6.744, 3.278], [0.034, 9.234, 3.075], [0.269, 10.954, 9.067], [6.293, 11.336, 4.372], [7.075, 6.415, 2.663], [4.559, 3.948, 4.134], [4.256, 9.86, 3.558], [7.529, 3.658, 1.987], [4.251, 2.208, 0.878], [4.848, 0.16, 10.736], [10.691, 7.832, 0.804], [11.147, 4.547, 4.423], [9.399, 5.448, 2.396], [0.682, 7.132, 5.894], [1.977, 9.407, 10.356], [8.871, 8.174, 3.743], [2.2, 10.694, 1.183], [7.643, 5.422, 0.264], [4.921, 9.26, 9.114], [5.625, 7.3, 7.269], [10.427, 7.738, 7.842], [2.031, 3.057, 4.542], [8.188, 0.852, 6.139], [10.958, 2.916, 2.303], [2.57, 3.84, 8.926], [2.886, 10.93, 8.428], [6.608, 9.14, 2.831], [8.921, 11.335, 8.964], [11.373, 0.321, 2.328], [6.103, 2.44, 5.915], [8.074, 7.882, 0.363], [6.924, 10.118, 10.488], [0.88, 3.295, 6.858], [8.921, 1.42, 1.746], [8.196, 6.763, 6.912], [2.097, 8.121, 1.258], [5.351, 0.07, 7.096], [1.045, 6.149, 8.219], [5.498, 11.415, 1.873], [10.972, 1.445, 0.069], [8.715, 6.582, 9.529], [10.489, 1.92, 8.812], [6.452, 5.125, 5.95], [3.264, 10.451, 5.947], [1.355, 8.824, 7.867]], "Si": [[2.982, 4.234, 3.901], [9.7, 0.586, 5.585], [7.649, 6.709, 10.75], [8.305, 9.997, 9.621], [5.69, 10.446, 3.155], [7.966, 2.474, 0.933], [1.591, 6.975, 4.579], [2.83, 2.738, 1.408], [9.401, 8.79, 0.535], [2.95, 9.875, 4.483], [1.609, 10.041, 8.915], [10.424, 0.326, 8.463], [2.682, 9.37, 0.38], [3.692, 0.039, 7.124], [7.886, 5.249, 1.859], [10.539, 1.511, 1.634], [8.887, 7.475, 8.177], [0.987, 4.509, 0.013], [6.715, 6.682, 6.265], [5.273, 10.038, 10.502], [1.558, 0.106, 2.404], [0.543, 7.478, 7.466], [7.293, 7.816, 3.493], [5.293, 1.008, 0.63]]}}, "structure_relaxed_by_dft": {"cubic_cell_side_angstrom": 11.365, "positions_angstrom": {"Ge": [[2.588, 3.145, 7.264], [10.811, 4.647, 2.702], [9.785, 9.567, 3.22], [0.554, 7.8, 1.954], [5.234, 3.879, 5.656], [2.355, 5.541, 9.132], [5.075, 7.519, 8.807], [10.287, 2.646, 10.334], [6.427, 0.759, 5.883], [0.341, 3.083, 5.175]], "O": [[3.554, 6.745, 8.9], [6.677, 1.688, 0.327], [6.101, 6.941, 10.086], [0.43, 5.232, 1.368], [3.166, 1.549, 6.867], [1.95, 5.656, 10.808], [1.775, 3.118, 0.203], [3.855, 4.23, 6.682], [2.855, 4.089, 2.257], [2.581, 5.621, 4.496], [10.467, 1.85, 4.988], [6.617, 7.66, 4.906], [2.428, 8.27, 4.464], [9.217, 9.897, 1.592], [11.134, 4.164, 10.347], [9.545, 10.774, 4.418], [7.996, 8.832, 8.357], [4.324, 9.192, 0.195], [8.732, 3.042, 11.035], [9.505, 9.404, 10.412], [1.902, 10.867, 3.882], [2.252, 1.524, 2.277], [10.514, 0.046, 6.842], [0.579, 6.669, 3.3], [0.104, 9.164, 2.998], [0.263, 10.892, 9.071], [6.212, 11.34, 4.342], [6.982, 6.4, 2.667], [4.513, 3.794, 4.084], [4.24, 9.772, 3.534], [7.437, 3.633, 2.019], [4.225, 2.253, 0.803], [4.803, 0.172, 10.642], [10.662, 7.751, 0.749], [11.032, 4.535, 4.449], [9.309, 5.429, 2.37], [0.695, 7.048, 5.899], [1.977, 9.317, 10.321], [8.868, 8.113, 3.619], [2.193, 10.571, 1.221], [7.517, 5.382, 0.272], [4.882, 9.24, 9.026], [5.561, 7.235, 7.187], [10.343, 7.723, 7.788], [1.98, 3.012, 4.498], [8.154, 0.785, 6.131], [10.93, 2.936, 2.296], [2.594, 3.809, 8.894], [2.857, 10.894, 8.416], [6.615, 9.162, 2.777], [8.863, 11.289, 8.92], [11.317, 0.332, 2.357], [6.142, 2.462, 5.97], [8.028, 7.829, 0.389], [6.89, 10.056, 10.432], [0.873, 3.274, 6.839], [8.872, 1.428, 1.788], [8.134, 6.681, 6.867], [2.144, 7.988, 1.261], [5.341, 0.071, 7.108], [0.982, 6.106, 8.245], [5.402, 0.023, 1.854], [10.903, 1.434, 0.078], [8.639, 6.549, 9.481], [10.43, 1.928, 8.758], [6.39, 5.152, 5.736], [3.292, 10.338, 5.952], [1.348, 8.776, 7.833]], "Si": [[2.952, 4.17, 3.864], [9.658, 0.543, 5.559], [7.57, 6.674, 10.7], [8.246, 9.934, 9.532], [5.647, 10.422, 3.127], [7.913, 2.467, 0.962], [1.586, 6.902, 4.579], [2.8, 2.725, 1.373], [9.377, 8.719, 0.49], [2.949, 9.794, 4.483], [1.599, 9.979, 8.897], [10.375, 0.329, 8.429], [2.694, 9.265, 0.402], [3.684, 0.025, 7.111], [7.786, 5.225, 1.867], [10.489, 1.523, 1.652], [8.811, 7.428, 8.118], [0.97, 4.515, 0.021], [6.673, 6.673, 6.174], [5.244, 9.986, 10.428], [1.563, 0.084, 2.423], [0.525, 7.431, 7.456], [7.27, 7.821, 3.438], [5.247, 1.029, 0.595]]}}, "run_times": ["melt and quench on the learned potential PET-MAD-S 1.6 (with VASP's single points, to correct its pressure), 6 runs (99 to 102 atoms): 7,422 to 16,449 s each on 4 vCPUs (AMD EPYC, Intel Xeon).", "r²SCAN+rVV10 relaxation in VASP, 6 runs (99 to 102 atoms): 571 to 1,143 s each on 16 vCPUs (AMD EPYC, Intel Xeon).", "r²SCAN response to a field in VASP, 4 runs (99 to 102 atoms): 835 to 2,663 s each on 16 vCPUs (AMD EPYC, Intel Xeon).", "r²SCAN response to a field in VASP (again, by damped steps, as the Born charges had missed their sum rule), 2 runs (99 atoms): 1,159 to 2,741 s each on 16 vCPUs (Intel Xeon).", "r²SCAN+rVV10 force constants in VASP, 4 runs (99 to 102 atoms): 839 to 1,893 s each on 16 vCPUs (AMD EPYC, Intel Xeon).", "r²SCAN+rVV10 elastic constants in VASP, 6 runs (99 to 102 atoms): 1,676 to 4,188 s each on 16 vCPUs (AMD EPYC, Intel Xeon).", "HSE06 levels in VASP, 4 runs (99 to 102 atoms): 164 to 266 s each on 16 vCPUs (AMD EPYC).", "r²SCAN optical spectrum in VASP, 4 runs (99 to 102 atoms): 563 to 1,052 s each on 16 vCPUs (AMD EPYC)."]}